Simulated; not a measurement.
{"subject": "Diffusion of Pb along the Σ7 (21-30)[0001] symmetric tilt boundary of Ru (hcp)", "series": ["Solutes and the host's own atoms diffusing along the Σ7 (21-30)[0001] symmetric tilt boundary of Ru (hcp), in which the moving element changes", "Diffusion of Pb along grain boundaries of Ru (hcp), in which the boundary changes", "Diffusion of Pb along the Σ7 (21-30)[0001] symmetric tilt boundary of metals, in which the host changes"], "method": "Plane-wave PAW r²SCAN, at a cutoff of 450 eV, with no spin–orbit coupling, zero-point energy, tunnelling or entropy. The periodic cell has 108 sites and one defect, 8.3 Å from its images. Its size is fixed, as are the atoms at its second boundary, 12.2 Å away. The perfect crystal's cell has 96 sites, and meshes that are about as dense. A learned potential proposed the defect's forms and the hops between them, some of several atoms at once, within about 4.5 Å of the boundary. An optimiser of ours then relaxed on r²SCAN's forces the forms that might be lowest, and the forms and saddles of the lowest routes, aiming at 0.03 eV/Å, on 6 k-points and with a Gaussian smearing of 0.25 eV. Those runs had no spin. It passed by those of the host's hops that the potential, corrected by the case's DFT results, put about 0.3 eV or more under their route's top. For some lesser hop it found only a path that stays under the route's top, and no saddle. Hops in which atoms pass from site to site in a ring round the cell were left out. Each relaxed hop was traced from end to end, in steps that move no atom by more than about 1 Å, so a short one may have no points but its ends and its top. No frequencies were calculated. Each energy is a single point on 39 k-points, with a search for lower electronic states, extrapolated from a smearing of 0.15 eV. There the program solves a few k-points and interpolates to the rest, and the search's trials take a coarser mesh. The other methods are such single points on r²SCAN's deciding structures, on 39 k-points, scaled to their own volume of Ru: PBEsol (360 eV, lengths × 0.9954) and RPBE (360 eV, lengths × 1.0116). Lengths, charges and moments are r²SCAN's. A route is a chain of hops that carries Pb on without end, at least partly along the named direction, and its migration barrier is its highest point over that defect's lowest form. A guest and its vacancy or extra atom travel together, within about half the cell's width, so routes on which they part are left out. Each activation energy counts from the lowest state in its own cell, so where the boundary binds the mover it can have a higher one than the crystal and still carry more. An activation energy adds the cost of forming that defect from the lowest state of Pb in the same cell, with the host's atoms taken from or given to the perfect crystal.", "known_errors": "In random cases without a gap, a second search, twice as hard and on another potential, changed the easiest direction's value by 0.03 eV on average (2% of the mean value), and by over 0.1 eV in 4 of 32, and the other direction's by 0.02 eV on average (1% of the mean value), and by over 0.1 eV in 3 of 32. In tests, mostly of metals' grain boundaries, a new search in a cell of about twice the area changed the easiest direction's value by 0.15 eV on average (8% of the mean value), and by over 0.1 eV in 7 of 12, and the other direction's by 0.13 eV on average (6% of the mean value), and by over 0.1 eV in 3 of 11. One ordered boundary or interface at 0 K isn't a real one, which is more disordered and has many routes.", "lab_check": "This sort missed its lab check, of activation energies in metals. Differences between guests in one metal were off by 0.41 eV, or 148% of their measured size. Differences between metals' self-diffusion were off by 0.50 eV, or 54% of their measured size. Most guests' measurements are of the triple product, which includes segregation, and were compared with the route's top over the guest in the perfect crystal. The median of three of our higher-energy boundaries stood for a polycrystal. Each was taken in its easiest direction, though a real polycrystal needs the harder ones too.", "clean_boundary": {"method": "r²SCAN", "crystal": "hcp", "sigma": 7, "disorientation_deg": 21.79, "energy_J_m2": 1.841, "excess_volume_A": 0.29, "work_of_separation_J_m2": 5.22, "roomiest_hole_radius_A": 2.02, "roomiest_hole_radius_in_the_bulk_A": 1.89, "repeat_in_coincidence_cells": 1, "found_by": "A search of 1,330 trials on interatomic potentials, ranked by the learned PET-MAD, varied the grains' slide, the boundary's number of atoms and its repeat, at the crystal's composition. r²SCAN relaxed the lowest candidates, and this is the lowest of those that ended soundly, or the simplest that ties with it."}, "doubts": ["Some of these results are doubtful; see the notes after them."], "in_the_perfect_crystal": [{"defect": "Pb on a site", "searched": {"PET-MAD": {"starts": 5, "forms": 1}, "r²SCAN": {"forms": 1}}, "forms": [{"form": "A", "Pb": {"neighbours_A": {"Ru": [2.74, 2.74, 2.74, 2.74, 2.74, 2.74, 2.78, 2.78, 2.78, 2.78, 2.78, 2.78]}, "next_atom_beyond_those_A": 3.78, "Voronoi_volume_A3": 14.9, "from_the_nearest_Ru_site_A": 0.0, "Bader_charge_e": 0.35}, "over_the_lowest_form_eV": {"r²SCAN": 0.0}}], "lowest_form_over_the_lowest_state_of_Pb_here_eV": {"r²SCAN": 0.0, "PBEsol": 0.0, "RPBE": 0.0}}, {"defect": "Pb in place of Ru, with one Ru vacancy", "searched": {"PET-MAD": {"starts": 40, "forms": 11, "paths": 35}, "r²SCAN": {"forms": 3, "paths": 3, "further_tops_looked_at": 2}}, "forms": [{"form": "A", "Pb": {"neighbours_A": {"Ru": [2.67, 2.67, 2.7, 2.7, 2.78, 2.78, 2.8, 2.87, 2.87, 2.87, 2.87]}, "next_atom_beyond_those_A": 3.64, "Voronoi_volume_A3": 16.6, "from_the_nearest_Ru_site_A": 0.22, "Bader_charge_e": 0.34}, "emptiest_Ru_site_before_it_was_emptied": {"neighbours_A": {"Ru": [2.64, 2.64, 2.64, 2.64, 2.64, 2.64, 2.7, 2.7, 2.7, 2.7, 2.7, 2.7]}, "next_atom_beyond_those_A": 3.78, "Voronoi_volume_A3": 13.5}, "nearest_atom_to_that_site_now_A": 2.42, "Pb_to_that_A": 2.42, "over_the_lowest_form_eV": {"r²SCAN": 0.0}}, {"form": "B", "Pb": {"neighbours_A": {"Ru": [2.69, 2.69, 2.71, 2.73, 2.73, 2.73, 2.81, 2.81, 2.85, 2.85, 2.97]}, "next_atom_beyond_those_A": 3.64, "Voronoi_volume_A3": 16.5, "from_the_nearest_Ru_site_A": 0.19, "Bader_charge_e": 0.32}, "emptiest_Ru_site_before_it_was_emptied": {"neighbours_A": {"Ru": [2.64, 2.64, 2.64, 2.64, 2.64, 2.64, 2.7, 2.7, 2.7, 2.7, 2.7, 2.7]}, "next_atom_beyond_those_A": 3.78, "Voronoi_volume_A3": 13.5}, "nearest_atom_to_that_site_now_A": 2.52, "Pb_to_that_A": 2.52, "over_the_lowest_form_eV": {"r²SCAN": 0.1}}, {"form": "C", "Pb": {"neighbours_A": {"Ru": [2.73, 2.74, 2.74, 2.74, 2.74, 2.75, 2.78, 2.78, 2.78, 2.79, 2.79, 2.82]}, "next_atom_beyond_those_A": 3.76, "Voronoi_volume_A3": 14.9, "from_the_nearest_Ru_site_A": 0.01, "Bader_charge_e": 0.35}, "emptiest_Ru_site_before_it_was_emptied": {"neighbours_A": {"Ru": [2.64, 2.64, 2.64, 2.64, 2.64, 2.64, 2.7, 2.7, 2.7, 2.7, 2.7, 2.7]}, "next_atom_beyond_those_A": 3.78, "Voronoi_volume_A3": 13.5}, "nearest_atom_to_that_site_now_A": 2.52, "Pb_to_that_A": 4.64, "over_the_lowest_form_eV": {"r²SCAN": 0.74}}], "lowest_form_over_the_lowest_state_of_Pb_here_eV": {"r²SCAN": 2.02, "PBEsol": 2.22, "RPBE": 1.89}, "main_hops": [{"hop": 1, "between_forms": ["A", "A"], "atoms_that_move_A": [["Pb", 2.21]], "Pb_at_the_top": {"neighbours_A": {"Ru": [2.54, 2.54, 2.54, 2.54]}, "next_atom_beyond_those_A": 3.03, "Voronoi_volume_A3": 18.4, "Bader_charge_e": 0.46}, "top_over_its_two_ends_eV": {"r²SCAN": [0.72, 0.72]}, "top_over_the_lowest_form_eV": {"r²SCAN": 0.72}}, {"hop": 2, "between_forms": ["B", "C"], "atoms_that_move_A": [["Ru", 2.5]], "Ru_at_the_top": {"neighbours_A": {"Ru": [2.44, 2.44, 2.45, 2.49]}, "next_atom_beyond_those_A": 2.93, "Voronoi_volume_A3": 17.3, "Bader_charge_e": 0.06}, "top_over_its_two_ends_eV": {"r²SCAN": [2.46, 1.81]}, "top_over_the_lowest_form_eV": {"r²SCAN": 2.56}}], "lowest_route_in_any_direction": {"hops_in_a_repeat": 10, "repeat_A": 4.26, "highest_hop": 2, "migration_barrier_eV": {"r²SCAN": 2.56, "PBEsol": 2.64, "RPBE": 2.36}}}, {"defect": "Pb as an interstitial, or on a site beside an interstitial Ru atom", "not_calculated": "The learned potential put this defect's forms, and any routes that it found, over 1 eV above another's."}], "at_the_boundary": [{"defect": "Pb on a site", "searched": {"PET-MAD": {"starts": 35, "forms": 19}, "r²SCAN": {"forms": 1}}, "forms": [{"form": "A", "Pb": {"height_A": 0.67, "neighbours_A": {"Ru": [2.74, 2.78, 2.79, 2.91, 2.91, 2.95, 2.95, 2.99, 2.99, 3.04, 3.04, 3.29, 3.37, 3.44, 3.53, 3.53, 3.53]}, "next_atom_beyond_those_A": 4.28, "Voronoi_volume_A3": 18.0, "from_the_nearest_Ru_site_A": 0.35, "Bader_charge_e": 0.39}, "over_the_lowest_form_eV": {"r²SCAN": 0.0}}], "lowest_form_over_the_lowest_state_of_Pb_here_eV": {"r²SCAN": 0.0, "PBEsol": 0.0, "RPBE": 0.0}}, {"defect": "Pb in place of Ru, with one Ru vacancy", "searched": {"PET-MAD": {"starts": 292, "forms": 236, "paths": 329}, "r²SCAN": {"forms": 15, "paths": 11}}, "forms": [{"form": "A", "Pb": {"height_A": 0.69, "neighbours_A": {"Ru": [2.83, 2.88, 2.88, 2.92, 2.93, 2.93, 2.93, 2.93, 3.11, 3.15, 3.35, 3.4, 3.56, 3.56]}, "next_atom_beyond_those_A": 3.73, "Voronoi_volume_A3": 19.6, "from_the_nearest_Ru_site_A": 0.66, "Bader_charge_e": 0.33}, "emptiest_Ru_site_before_it_was_emptied": {"height_A": 0.61, "neighbours_A": {"Ru": [2.38, 2.41, 2.55, 2.62, 2.62, 2.65, 2.65, 2.69, 2.91, 3.07, 3.07]}, "next_atom_beyond_those_A": 3.51, "Voronoi_volume_A3": 14.0}, "nearest_atom_to_that_site_now_A": 1.82, "Pb_to_that_A": 1.82, "over_the_lowest_form_eV": {"r²SCAN": 0.0}}, {"form": "B", "Pb": {"height_A": 0.82, "neighbours_A": {"Ru": [2.57, 2.7, 2.7, 2.77, 2.84, 2.9, 2.91, 2.97, 2.97, 3.08, 3.1, 3.19, 3.42]}, "next_atom_beyond_those_A": 3.96, "Voronoi_volume_A3": 16.8, "from_the_nearest_Ru_site_A": 0.24, "Bader_charge_e": 0.29}, "emptiest_Ru_site_before_it_was_emptied": {"height_A": 0.61, "neighbours_A": {"Ru": [2.38, 2.41, 2.55, 2.62, 2.62, 2.65, 2.65, 2.69, 2.91, 3.07, 3.07]}, "next_atom_beyond_those_A": 3.51, "Voronoi_volume_A3": 14.0}, "nearest_atom_to_that_site_now_A": 2.13, "Pb_to_that_A": 4.82, "over_the_lowest_form_eV": {"r²SCAN": 1.46}}, {"form": "C", "Pb": {"height_A": 0.74, "neighbours_A": {"Ru": [2.67, 2.69, 2.76, 2.81, 2.82, 2.92, 2.93, 2.93, 2.96, 3.0, 3.08, 3.26]}, "next_atom_beyond_those_A": 3.71, "Voronoi_volume_A3": 17.1, "from_the_nearest_Ru_site_A": 0.41, "Bader_charge_e": 0.27}, "emptiest_Ru_site_before_it_was_emptied": {"height_A": 0.61, "neighbours_A": {"Ru": [2.38, 2.41, 2.55, 2.62, 2.62, 2.65, 2.65, 2.69, 2.91, 3.07, 3.07]}, "next_atom_beyond_those_A": 3.51, "Voronoi_volume_A3": 14.0}, "nearest_atom_to_that_site_now_A": 1.41, "Pb_to_that_A": 3.98, "host_atoms_well_off_their_sites": 1, "over_the_lowest_form_eV": {"r²SCAN": 1.6}}, {"form": "D", "Pb": {"height_A": 2.11, "neighbours_A": {"Ru": [2.71, 2.71, 2.76, 2.76, 2.9, 2.92, 2.97, 2.98, 3.11, 3.11, 3.16, 3.32, 3.39, 3.44]}, "next_atom_beyond_those_A": 4.15, "Voronoi_volume_A3": 18.5, "from_the_nearest_Ru_site_A": 0.77, "Bader_charge_e": 0.36}, "emptiest_Ru_site_before_it_was_emptied": {"height_A": 1.97, "neighbours_A": {"Ru": [2.56, 2.6, 2.62, 2.62, 2.63, 2.63, 2.63, 2.65, 2.65, 2.65, 2.9]}, "next_atom_beyond_those_A": 3.69, "Voronoi_volume_A3": 13.7}, "nearest_atom_to_that_site_now_A": 2.02, "Pb_to_that_A": 2.02, "over_the_lowest_form_eV": {"r²SCAN": 1.66}}, {"form": "E", "Pb": {"height_A": 1.84, "neighbours_A": {"Ru": [2.53, 2.62, 2.7, 2.71, 2.77, 2.78, 2.8, 2.87, 2.94, 3.03]}, "next_atom_beyond_those_A": 3.6, "Voronoi_volume_A3": 17.0, "from_the_nearest_Ru_site_A": 0.24, "Bader_charge_e": 0.33}, "emptiest_Ru_site_before_it_was_emptied": {"height_A": 0.61, "neighbours_A": {"Ru": [2.38, 2.41, 2.55, 2.62, 2.62, 2.65, 2.65, 2.69, 2.91, 3.07, 3.07]}, "next_atom_beyond_those_A": 3.51, "Voronoi_volume_A3": 14.0}, "nearest_atom_to_that_site_now_A": 2.15, "Pb_to_that_A": 2.38, "over_the_lowest_form_eV": {"r²SCAN": 1.71}}, {"form": "F", "Pb": {"height_A": 0.71, "neighbours_A": {"Ru": [2.66, 2.66, 2.75, 2.77, 2.81, 2.96, 3.05, 3.07, 3.1, 3.27]}, "next_atom_beyond_those_A": 3.38, "Voronoi_volume_A3": 19.3, "from_the_nearest_Ru_site_A": 0.59, "Bader_charge_e": 0.33}, "emptiest_Ru_site_before_it_was_emptied": {"height_A": 1.06, "neighbours_A": {"Ru": [2.41, 2.59, 2.59, 2.7, 2.73, 2.73, 2.74, 2.84, 2.9, 3.07, 3.07]}, "next_atom_beyond_those_A": 3.4, "Voronoi_volume_A3": 15.2}, "nearest_atom_to_that_site_now_A": 2.06, "Pb_to_that_A": 2.06, "over_the_lowest_form_eV": {"r²SCAN": 1.83}}, {"form": "G", "Pb": {"height_A": 0.77, "neighbours_A": {"Ru": [2.7, 2.71, 2.73, 2.75, 2.75, 2.82, 2.85, 2.85, 2.86, 2.89, 2.95, 3.08]}, "next_atom_beyond_those_A": 3.79, "Voronoi_volume_A3": 15.9, "from_the_nearest_Ru_site_A": 0.18, "Bader_charge_e": 0.35}, "emptiest_Ru_site_before_it_was_emptied": {"height_A": 1.97, "neighbours_A": {"Ru": [2.56, 2.6, 2.62, 2.62, 2.63, 2.63, 2.63, 2.65, 2.65, 2.65, 2.9]}, "next_atom_beyond_those_A": 3.69, "Voronoi_volume_A3": 13.7}, "nearest_atom_to_that_site_now_A": 1.75, "Pb_to_that_A": 4.48, "host_atoms_well_off_their_sites": 2, "over_the_lowest_form_eV": {"r²SCAN": 2.59}}, {"form": "H", "Pb": {"height_A": 1.97, "neighbours_A": {"Ru": [2.58, 2.63, 2.66, 2.71, 2.73, 2.79, 2.87, 2.88, 2.89, 2.9]}, "next_atom_beyond_those_A": 3.57, "Voronoi_volume_A3": 17.2, "from_the_nearest_Ru_site_A": 0.22, "Bader_charge_e": 0.31}, "emptiest_Ru_site_before_it_was_emptied": {"height_A": 2.08, "neighbours_A": {"Ru": [2.64, 2.64, 2.65, 2.65, 2.67, 2.69, 2.71, 2.71, 2.71, 2.74, 2.77, 2.79]}, "next_atom_beyond_those_A": 3.6, "Voronoi_volume_A3": 13.9}, "nearest_atom_to_that_site_now_A": 2.43, "Pb_to_that_A": 2.43, "over_the_lowest_form_eV": {"r²SCAN": 2.86}}], "main_hops": [{"hop": 1, "between_forms": ["B", "F"], "atoms_that_move_A": [["Ru", 2.62], ["Ru", 2.22], ["Pb", 2.04]], "Pb_at_the_top": {"height_A": 0.83, "neighbours_A": {"Ru": [2.59, 2.65, 2.73, 2.79, 2.87, 2.91, 2.93, 3.07, 3.13, 3.22, 3.23, 3.28]}, "next_atom_beyond_those_A": 3.61, "Voronoi_volume_A3": 17.7, "Bader_charge_e": 0.29}, "top_over_its_two_ends_eV": {"r²SCAN": [1.27, 0.91]}, "top_over_the_lowest_form_eV": {"r²SCAN": 2.74}}, {"hop": 2, "between_forms": ["G", "C"], "atoms_that_move_A": [["Ru", 1.71], ["Ru", 0.89], ["Ru", 0.85]], "Ru_at_the_top": {"height_A": 1.23, "neighbours_A": {"Ru": [2.36, 2.42, 2.54, 2.56, 2.58, 2.59]}, "next_atom_beyond_those_A": 2.9, "Voronoi_volume_A3": 15.6, "Bader_charge_e": 0.04}, "top_over_its_two_ends_eV": {"r²SCAN": [0.2, 1.19]}, "top_over_the_lowest_form_eV": {"r²SCAN": 2.79}}, {"hop": 3, "between_forms": ["D", "E"], "atoms_that_move_A": [["Ru", 2.82], ["Ru", 2.26], ["Pb", 2.01]], "Pb_at_the_top": {"height_A": 1.88, "neighbours_A": {"Ru": [2.59, 2.6, 2.73, 2.75, 2.75, 2.83, 2.89, 3.05, 3.06]}, "next_atom_beyond_those_A": 3.34, "Voronoi_volume_A3": 17.8, "Bader_charge_e": 0.31}, "top_over_its_two_ends_eV": {"r²SCAN": [2.14, 2.1]}, "top_over_the_lowest_form_eV": {"r²SCAN": 3.81}}, {"hop": 4, "between_forms": ["H", "E"], "atoms_that_move_A": [["Ru", 2.87]], "Ru_at_the_top": {"height_A": 1.01, "neighbours_A": {"Ru": [2.38, 2.43, 2.55, 2.61, 2.71, 2.81], "Pb": [2.58]}, "next_atom_beyond_those_A": 3.08, "Voronoi_volume_A3": 16.7, "Bader_charge_e": -0.04}, "top_over_its_two_ends_eV": {"r²SCAN": [1.07, 2.23]}, "top_over_the_lowest_form_eV": {"r²SCAN": 3.93}}], "lowest_route_along_[0001]": {"hops_in_a_repeat": 8, "repeat_A": {"[0001]": 4.26, "[4-510]": 0.0}, "highest_hop": 2, "migration_barrier_eV": {"r²SCAN": 2.79, "PBEsol": 2.94, "RPBE": 2.66}}, "lowest_route_along_[4-510]": {"hops_in_a_repeat": 13, "repeat_A": {"[0001]": 0.0, "[4-510]": 7.15}, "highest_hop": 4, "migration_barrier_eV": {"r²SCAN": 3.93, "PBEsol": 4.11, "RPBE": 3.72}}}, {"defect": "Pb as an interstitial, or on a site beside an interstitial Ru atom", "searched": {"PET-MAD": {"starts": 205, "forms": 114, "paths": 1680}, "r²SCAN": {"forms": 41, "paths": 24, "further_tops_looked_at": 52}}, "forms": [{"form": "A", "Pb": {"height_A": 0.6, "neighbours_A": {"Ru": [2.78, 2.8, 2.82, 2.99, 2.99, 2.99, 2.99, 3.02, 3.02, 3.05, 3.06, 3.43, 3.44, 3.48, 3.51, 3.51, 3.52]}, "next_atom_beyond_those_A": 4.4, "Voronoi_volume_A3": 18.9, "from_the_nearest_Ru_site_A": 0.42, "Bader_charge_e": 0.39}, "Ru_atom_farthest_off_a_site": {"height_A": 0.49, "neighbours_A": {"Ru": [2.14, 2.49, 2.54, 2.54, 2.59, 2.6, 2.61, 2.61, 2.69]}, "next_atom_beyond_those_A": 3.47, "Voronoi_volume_A3": 13.4, "from_the_nearest_Ru_site_A": 1.49}, "Pb_to_that_A": 4.41, "host_atoms_well_off_their_sites": 1, "over_the_lowest_form_eV": {"r²SCAN": 0.0}}, {"form": "B", "Pb": {"height_A": 0.84, "neighbours_A": {"Ru": [2.6, 2.63, 2.69, 2.74, 2.82, 2.89, 2.92, 2.99, 3.14, 3.19, 3.22]}, "next_atom_beyond_those_A": 3.36, "Voronoi_volume_A3": 17.4, "from_the_nearest_Ru_site_A": 0.32, "Bader_charge_e": 0.34}, "Ru_atom_farthest_off_a_site": {"height_A": 0.53, "neighbours_A": {"Ru": [2.18, 2.45, 2.51, 2.54, 2.56, 2.63, 2.66, 2.71], "Pb": [2.69]}, "next_atom_beyond_those_A": 3.4, "Voronoi_volume_A3": 13.3, "from_the_nearest_Ru_site_A": 1.54}, "Pb_to_that_A": 2.69, "host_atoms_well_off_their_sites": 1, "over_the_lowest_form_eV": {"r²SCAN": 1.19}}, {"form": "C", "Pb": {"height_A": 1.29, "neighbours_A": {"Ru": [2.55, 2.64, 2.64, 2.71, 2.75, 2.79, 2.85, 2.87, 2.89, 2.94]}, "next_atom_beyond_those_A": 3.34, "Voronoi_volume_A3": 16.2, "from_the_nearest_Ru_site_A": 0.32, "Bader_charge_e": 0.29}, "Ru_atom_farthest_off_a_site": {"height_A": 0.61, "neighbours_A": {"Ru": [2.23, 2.35, 2.37, 2.51, 2.54]}, "next_atom_beyond_those_A": 2.82, "Voronoi_volume_A3": 14.2, "from_the_nearest_Ru_site_A": 1.31}, "Pb_to_that_A": 4.07, "host_atoms_well_off_their_sites": 2, "over_the_lowest_form_eV": {"r²SCAN": 1.89}}, {"form": "D", "Pb": {"height_A": 0.61, "neighbours_A": {"Ru": [2.51, 2.62, 2.65, 2.65, 2.71, 2.81, 2.82, 2.83, 2.91, 3.05, 3.09]}, "next_atom_beyond_those_A": 3.39, "Voronoi_volume_A3": 15.9, "from_the_nearest_Ru_site_A": 0.14, "Bader_charge_e": 0.32}, "Ru_atom_farthest_off_a_site": {"height_A": 0.48, "neighbours_A": {"Ru": [2.16, 2.45, 2.49, 2.55, 2.56, 2.62, 2.67, 2.8], "Pb": [2.83]}, "next_atom_beyond_those_A": 3.39, "Voronoi_volume_A3": 13.7, "from_the_nearest_Ru_site_A": 1.49}, "Pb_to_that_A": 2.83, "host_atoms_well_off_their_sites": 1, "over_the_lowest_form_eV": {"r²SCAN": 1.99}}, {"form": "E", "Pb": {"height_A": 0.46, "neighbours_A": {"Ru": [2.4, 2.55, 2.59, 2.6, 2.69, 2.7, 2.74, 2.82, 2.83]}, "next_atom_beyond_those_A": 3.45, "Voronoi_volume_A3": 15.4, "from_the_nearest_Ru_site_A": 1.45, "Bader_charge_e": 0.33}, "host_atoms_well_off_their_sites": 1, "over_the_lowest_form_eV": {"r²SCAN": 2.96}}, {"form": "F", "Pb": {"height_A": 1.98, "neighbours_A": {"Ru": [2.59, 2.66, 2.66, 2.66, 2.67, 2.7, 2.77, 2.83, 2.85, 2.91, 3.0]}, "next_atom_beyond_those_A": 3.61, "Voronoi_volume_A3": 15.3, "from_the_nearest_Ru_site_A": 0.15, "Bader_charge_e": 0.32}, "Ru_atom_farthest_off_a_site": {"height_A": 0.46, "neighbours_A": {"Ru": [2.27, 2.33, 2.52, 2.65, 2.76, 2.78, 2.81], "Pb": [2.59]}, "next_atom_beyond_those_A": 3.09, "Voronoi_volume_A3": 14.8, "from_the_nearest_Ru_site_A": 1.72}, "Pb_to_that_A": 2.59, "host_atoms_well_off_their_sites": 2, "over_the_lowest_form_eV": {"r²SCAN": 3.45}}, {"form": "G", "Pb": {"height_A": 0.71, "neighbours_A": {"Ru": [2.6, 2.63, 2.64, 2.65, 2.69, 2.74, 2.79, 2.86, 2.89, 2.96]}, "next_atom_beyond_those_A": 3.42, "Voronoi_volume_A3": 16.5, "from_the_nearest_Ru_site_A": 0.24, "Bader_charge_e": 0.32}, "Ru_atom_farthest_off_a_site": {"height_A": 0.57, "neighbours_A": {"Ru": [2.17, 2.45, 2.47, 2.51, 2.64, 2.7, 2.83], "Pb": [2.65]}, "next_atom_beyond_those_A": 3.42, "Voronoi_volume_A3": 14.8, "from_the_nearest_Ru_site_A": 1.57}, "Pb_to_that_A": 2.65, "host_atoms_well_off_their_sites": 2, "over_the_lowest_form_eV": {"r²SCAN": 4.25}}], "main_hops": [{"hop": 1, "between_forms": ["B", "E"], "atoms_that_move_A": [["Ru", 2.47], ["Pb", 2.23], ["Ru", 0.81]], "Pb_at_the_top": {"height_A": 0.54, "neighbours_A": {"Ru": [2.43, 2.53, 2.57, 2.58, 2.63, 2.81, 2.84, 2.98, 3.09]}, "next_atom_beyond_those_A": 3.35, "Voronoi_volume_A3": 15.8, "Bader_charge_e": 0.34}, "top_over_its_two_ends_eV": {"r²SCAN": [2.22, 0.46]}, "top_over_the_lowest_form_eV": {"r²SCAN": 3.41}}, {"hop": 2, "between_forms": ["C", "C"], "atoms_that_move_A": [["Ru", 2.24], ["Ru", 1.39], ["Ru", 1.39]], "Ru_at_the_top": {"height_A": 0.75, "neighbours_A": {"Ru": [2.17, 2.47, 2.57, 2.61, 2.65, 2.65], "Pb": [2.43]}, "next_atom_beyond_those_A": 3.15, "Voronoi_volume_A3": 13.9, "Bader_charge_e": -0.17}, "top_over_its_two_ends_eV": {"r²SCAN": [2.24, 2.24]}, "top_over_the_lowest_form_eV": {"r²SCAN": 4.13}}, {"hop": 3, "between_forms": ["G", "F"], "atoms_that_move_A": [["Pb", 2.35], ["Ru", 1.09], ["Ru", 1.04]], "Pb_at_the_top": {"height_A": 1.22, "neighbours_A": {"Ru": [2.52, 2.56, 2.67, 2.75, 2.82, 2.92, 2.96]}, "next_atom_beyond_those_A": 3.2, "Voronoi_volume_A3": 18.6, "Bader_charge_e": 0.39}, "top_over_its_two_ends_eV": {"r²SCAN": [0.65, 1.45]}, "top_over_the_lowest_form_eV": {"r²SCAN": 4.9}}, {"hop": 4, "between_forms": ["G", "D"], "atoms_that_move_A": [["Ru", 2.58]], "Ru_at_the_top": {"height_A": 1.25, "neighbours_A": {"Ru": [2.32, 2.36, 2.56, 2.6, 2.69, 2.78, 2.92, 2.94], "Pb": [2.52]}, "next_atom_beyond_those_A": 3.4, "Voronoi_volume_A3": 15.2, "Bader_charge_e": -0.07}, "top_over_its_two_ends_eV": {"r²SCAN": [0.76, 3.02]}, "top_over_the_lowest_form_eV": {"r²SCAN": 5.0}}], "lowest_route_along_[0001]": {"hops_in_a_repeat": 5, "repeat_A": {"[0001]": 4.26, "[4-510]": 0.0}, "highest_hop": 2, "migration_barrier_eV": {"r²SCAN": 4.13, "PBEsol": 4.2, "RPBE": 3.91}}, "lowest_route_along_[4-510]": {"hops_in_a_repeat": 13, "repeat_A": {"[0001]": 0.0, "[4-510]": 7.15}, "highest_hop": 4, "migration_barrier_eV": {"r²SCAN": 5.0, "PBEsol": 5.23, "RPBE": 4.75}}}], "result": {"in the perfect crystal": {"carried_in_r²SCAN_by": "Pb in place of Ru, with one Ru vacancy", "activation_energy_eV": {"r²SCAN": 4.58, "PBEsol": 4.86, "RPBE": 4.25}}, "along [0001]": {"carried_in_r²SCAN_by": "Pb in place of Ru, with one Ru vacancy", "activation_energy_eV": {"r²SCAN": 3.43, "PBEsol": 3.64, "RPBE": 3.25}}, "along [4-510]": {"carried_in_r²SCAN_by": "Pb in place of Ru, with one Ru vacancy", "activation_energy_eV": {"r²SCAN": 4.58, "PBEsol": 4.81, "RPBE": 4.31}}, "segregation_energy_eV_negative_if_bound": {"r²SCAN": -2.14, "PBEsol": -2.19, "RPBE": -2.06}, "easiest_top_over_the_lowest_state_in_the_perfect_crystal_eV": {"r²SCAN": 1.29, "PBEsol": 1.45, "RPBE": 1.19}, "easiest_direction_less_the_perfect_crystal_eV": {"r²SCAN": -1.15, "PBEsol": -1.22, "RPBE": -1.0}, "agreement": "The methods agree on the sign. In r²SCAN, PBEsol and RPBE the activation energy is lower along the boundary. They span 0.22 eV, or 18% of the largest.", "with_the_segregation_energy_counted": {"about": "That difference plus the segregation energy is the change in the activation energy of the flux of Pb, while it's dilute and in equilibrium with the perfect crystal. A strongly bound one soon fills its sites, and then gains less.", "easiest_direction_less_the_perfect_crystal_eV": {"r²SCAN": -3.29, "PBEsol": -3.41, "RPBE": -3.06}, "agreement": "The methods agree on the sign. In r²SCAN, PBEsol and RPBE that flux has a lower activation energy along the boundary. They span 0.35 eV, or 10% of the largest."}, "log10_rates": {"about": "The common logarithm of (kT/h) exp(−E/kT), per second, with that activation energy as E. The prefactor is assumed, and entropies and correlation are left out, so it may be off by a few powers of ten.", "at_100_C": {"easiest direction": {"r²SCAN": -33.4, "PBEsol": -36.3, "RPBE": -31.0, "spread": 5.3}, "perfect crystal": {"r²SCAN": -49.0, "PBEsol": -52.7, "RPBE": -44.5, "spread": 8.2}}, "at_400_C": {"easiest direction": {"r²SCAN": -12.5, "PBEsol": -14.1, "RPBE": -11.2, "spread": 2.9}, "perfect crystal": {"r²SCAN": -21.1, "PBEsol": -23.2, "RPBE": -18.7, "spread": 4.5}}}}, "structures": {"of": "Pb in place of Ru, with one Ru vacancy, at the boundary, relaxed in r²SCAN", "cell_A": [[4.2623, 7.1544, 0.0], [-4.2623, 7.1544, 0.0], [0.0, 0.0, 24.4834]], "boundary_at_z_A": 12.24, "symbols": "Ru Ru Ru Ru Ru Ru Ru Ru Ru Ru Ru Ru Ru Ru Ru Ru Ru Ru Ru Ru Ru Ru Ru Ru Ru Ru Ru Ru Ru Ru Ru Ru Ru Ru Ru Ru Ru Ru Ru Ru Ru Ru Ru Ru Ru Ru Ru Ru Ru Ru Ru Ru Ru Ru Ru Ru Ru Ru Ru Ru Ru Ru Ru Ru Ru Ru Ru Ru Ru Ru Ru Ru Ru Ru Ru Ru Ru Ru Ru Ru Ru Ru Ru Ru Ru Ru Ru Ru Ru Ru Ru Ru Ru Ru Ru Ru Ru Ru Ru Ru Ru Ru Ru Ru Ru Ru Pb", "lowest_form_A": [[1.07, 2.71, 0.56], [3.2, 4.31, 0.59], [1.07, 0.13, 0.99], [3.2, 1.68, 1.77], [1.07, 2.33, 22.51], [3.2, 6.45, 23.43], [1.07, 4.99, 23.68], [3.2, 1.66, 23.88], [1.07, 9.87, 0.56], [3.2, 11.46, 0.59], [1.07, 7.28, 0.99], [3.2, 8.84, 1.77], [1.07, 9.48, 22.51], [3.2, 13.6, 23.43], [1.07, 12.14, 23.68], [3.2, 8.81, 23.88], [1.07, 4.81, 2.08], [3.2, 6.29, 2.35], [1.07, 2.22, 3.13], [3.2, 3.77, 3.31], [1.07, 6.83, 3.85], [3.2, 1.19, 4.29], [1.07, 4.27, 4.78], [3.19, 5.81, 5.05], [1.07, 1.7, 5.75], [3.19, 3.23, 6.0], [1.07, 6.31, 6.57], [3.19, 0.68, 6.93], [1.07, 3.76, 7.47], [3.2, 5.28, 7.68], [1.07, 1.22, 8.42], [3.2, 2.73, 8.68], [1.07, 5.77, 9.17], [3.16, 0.16, 9.58], [1.07, 3.2, 10.17], [3.21, 4.76, 10.31], [1.07, 0.74, 11.27], [3.2, 2.17, 11.44], [3.2, 4.49, 12.74], [1.07, 2.9, 12.83], [3.32, 7.05, 13.32], [1.07, 5.51, 13.84], [3.2, 2.4, 14.3], [1.07, 0.92, 14.61], [3.19, 4.96, 15.34], [1.07, 3.43, 15.51], [3.19, 0.35, 16.07], [1.07, 5.98, 16.43], [3.19, 2.9, 17.01], [1.07, 1.36, 17.27], [3.19, 5.46, 17.95], [1.07, 3.93, 18.22], [3.2, 0.84, 18.75], [1.07, 6.47, 19.14], [3.2, 3.39, 19.68], [1.07, 1.86, 19.9], [3.2, 5.93, 20.63], [1.07, 4.4, 20.91], [3.2, 1.34, 21.34], [1.07, 6.97, 21.79], [3.2, 3.91, 22.4], [1.07, 11.96, 2.08], [3.2, 13.45, 2.35], [1.07, 9.37, 3.14], [3.2, 10.92, 3.31], [1.07, 13.98, 3.85], [3.2, 8.34, 4.29], [1.07, 11.42, 4.78], [3.2, 12.96, 5.05], [1.07, 8.84, 5.76], [3.2, 10.38, 5.99], [1.07, 13.47, 6.53], [3.2, 7.83, 6.93], [1.07, 10.91, 7.45], [3.2, 12.43, 7.68], [1.07, 8.37, 8.37], [3.2, 9.88, 8.68], [1.07, 12.92, 9.11], [3.23, 7.31, 9.58], [1.07, 10.4, 10.13], [3.19, 11.91, 10.31], [3.2, 9.33, 11.44], [1.06, 12.68, 11.62], [3.2, 11.65, 12.74], [1.07, 10.13, 12.86], [3.07, 14.2, 13.32], [1.07, 12.6, 14.01], [3.2, 9.56, 14.3], [1.07, 8.05, 14.62], [3.2, 12.11, 15.34], [1.06, 10.57, 15.56], [3.2, 7.51, 16.07], [1.07, 13.14, 16.5], [3.2, 10.05, 17.01], [1.07, 8.5, 17.27], [3.21, 12.62, 17.95], [1.07, 11.08, 18.22], [3.2, 7.99, 18.75], [1.07, 13.62, 19.16], [3.2, 10.55, 19.68], [1.07, 9.01, 19.9], [3.2, 13.08, 20.63], [1.07, 11.55, 20.91], [3.2, 8.49, 21.34], [1.07, 14.12, 21.79], [3.2, 11.06, 22.4], [1.07, 7.31, 11.55]], "top_of_the_easiest_route_A": [[1.07, 2.71, 0.56], [3.2, 4.31, 0.59], [1.07, 0.13, 0.99], [3.2, 1.68, 1.77], [1.07, 2.33, 22.51], [3.2, 6.45, 23.43], [1.07, 4.99, 23.68], [3.2, 1.66, 23.88], [1.07, 9.87, 0.56], [3.2, 11.46, 0.59], [1.07, 7.28, 0.99], [3.2, 8.84, 1.77], [1.07, 9.48, 22.51], [3.2, 13.6, 23.43], [1.07, 12.14, 23.68], [3.2, 8.81, 23.88], [1.07, 4.81, 2.08], [3.2, 6.3, 2.35], [1.07, 2.23, 3.14], [3.2, 3.78, 3.31], [1.07, 6.84, 3.84], [3.21, 1.2, 4.29], [1.07, 4.29, 4.79], [3.2, 5.83, 5.04], [1.08, 1.74, 5.74], [3.2, 3.26, 6.02], [1.07, 6.36, 6.54], [3.19, 0.73, 6.93], [1.07, 3.8, 7.48], [3.22, 5.31, 7.65], [1.07, 1.26, 8.44], [3.22, 2.78, 8.68], [1.17, 5.88, 9.12], [3.2, 0.12, 9.48], [0.99, 3.28, 10.18], [3.22, 4.9, 10.36], [0.93, 0.63, 11.16], [-0.26, 5.38, 11.01], [3.18, 4.5, 12.64], [1.0, 2.84, 12.87], [3.2, 7.01, 13.37], [1.08, 5.47, 13.73], [3.18, 2.35, 14.39], [1.07, 0.83, 14.61], [3.16, 4.9, 15.31], [1.05, 3.38, 15.53], [3.19, 0.29, 16.08], [1.06, 5.93, 16.43], [3.18, 2.86, 17.0], [1.06, 1.32, 17.27], [3.18, 5.43, 17.94], [1.06, 3.89, 18.21], [3.19, 0.81, 18.76], [1.06, 6.44, 19.13], [3.19, 3.37, 19.68], [1.06, 1.84, 19.91], [3.19, 5.91, 20.62], [1.06, 4.38, 20.91], [3.19, 1.32, 21.34], [1.06, 6.96, 21.78], [3.19, 3.9, 22.4], [1.07, 11.97, 2.08], [3.2, 13.45, 2.35], [1.07, 9.39, 3.13], [3.2, 10.94, 3.31], [1.07, 14.0, 3.85], [3.2, 8.36, 4.3], [1.07, 11.45, 4.78], [3.2, 12.98, 5.07], [1.07, 8.88, 5.76], [3.21, 10.42, 6.0], [1.07, 13.51, 6.52], [3.22, 7.9, 6.95], [1.09, 10.95, 7.45], [3.21, 12.47, 7.74], [1.09, 8.4, 8.36], [3.2, 9.94, 8.68], [1.0, 12.98, 9.11], [3.2, 7.36, 9.59], [1.17, 10.48, 10.11], [1.25, 7.3, 11.71], [3.14, 9.26, 11.48], [1.46, 12.59, 11.52], [3.13, 11.45, 12.92], [1.1, 10.02, 12.89], [3.14, 14.05, 13.33], [0.97, 12.59, 13.94], [3.2, 9.43, 14.38], [1.05, 7.97, 14.58], [3.2, 12.1, 15.32], [1.04, 10.54, 15.55], [3.18, 7.45, 16.08], [1.06, 13.08, 16.48], [3.18, 10.01, 17.02], [1.05, 8.46, 17.28], [3.19, 12.58, 17.96], [1.06, 11.05, 18.22], [3.19, 7.96, 18.76], [1.05, 13.59, 19.15], [3.19, 10.52, 19.68], [1.06, 8.99, 19.9], [3.19, 13.07, 20.62], [1.06, 11.54, 20.91], [3.19, 8.47, 21.34], [1.06, 14.11, 21.78], [3.19, 11.06, 22.4], [3.3, 1.93, 11.45]]}, "notes_on_the_results": {"doubts": ["For Pb as an interstitial, or on a site beside an interstitial Ru atom, at the boundary: in this narrow cell it can travel through its periodic image, by a closed row of displaced atoms or by leaving a part of itself behind, which is no lone defect's route. Such forms, and the hops whose proposed paths do so, were set aside. "]}, "run_times": ["search for forms and paths on the learned potential PET-MAD, 39 runs (95 to 109 atoms): 2 to 4,351 s each on 8 vCPUs (AMD EPYC, Intel Xeon).", "search for forms and paths on the learned potential PET-MAD, 3 runs (107 to 109 atoms): 1,473 to 4,459 s each on 16 vCPUs (AMD EPYC).", "force constants on the learned potential PET-MAD, from which DFT's optimiser starts, 26 runs (107 to 109 atoms): 31 to 329 s each on 8 vCPUs (AMD EPYC, AMD EPYC 9755, Intel Xeon).", "r²SCAN relaxations of forms, paths and saddles in the DFT code, 39 runs (107 to 109 atoms): 12 to 196 s each on one H100.", "r²SCAN single point, with a search for lower electronic states, in the DFT code, 24 runs (107 to 109 atoms): 36 to 60 s each on one H100.", "PBEsol stresses of the perfect crystal, for its lattice, in the DFT code (2 atoms): 13 s on 16 vCPUs (AMD EPYC).", "PBEsol single point, with a search for lower electronic states, in the DFT code, 13 runs (95 to 109 atoms): 238 to 844 s each on 8 vCPUs (AMD EPYC, AMD EPYC 9755, Intel Xeon).", "RPBE stresses of the perfect crystal, for its lattice, in the DFT code (2 atoms): 13 s on 16 vCPUs (AMD EPYC).", "RPBE single point, with a search for lower electronic states, in the DFT code, 13 runs (95 to 109 atoms): 251 to 923 s each on 8 vCPUs (AMD EPYC, AMD EPYC 9755, Intel Xeon).", "r²SCAN single point, with a search for lower electronic states, in the DFT code (108 atoms): 37 s on one H200.", "r²SCAN relaxations of forms, paths and saddles in the DFT code, 7 runs (95 to 96 atoms): 188 to 616 s each on 8 vCPUs (AMD EPYC 9755).", "r²SCAN single point, with a search for lower electronic states, in the DFT code, 7 runs (95 to 96 atoms): 676 to 1,404 s each on 8 vCPUs (AMD EPYC, AMD EPYC 9755)."]}